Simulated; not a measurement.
{"formula": "Tm2ZnS4", "space_group": "Pnma", "property": "the band gap in the modified Becke–Johnson potential, a semilocal stand-in for a hybrid", "method": {"name": "the mBJ potential, starting from the crystal as relaxed in r²SCAN", "program": "VASP 6.6.1", "run_in": "mBJ", "in_general": "Tran and Blaha's potential (2009) is made for gaps. It is self-consistent on the ground state's structure and magnetic order, without spin–orbit coupling. In our tests against measured gaps, it erred by 0.2 eV without bias for 29 common s–p semiconductors, where r²SCAN was 0.55 too low. mBJ averaged 0.7 too low for wide-gap insulators, 0.4 for empty d shells and 1.3 for copper(I). Open d shells can be far off. VASP gives the potential and its levels, and our own scripts find the band edges.", "caveats": ["The authors of mBJ fitted its two parameters to the measured band gaps of 23 solids, and this crystal may have been among them.", "Our PAW files hold the 4f electrons of Tm in the core, as those of a trivalent ion, so its 4f moments and levels are left out unless a method treats that shell by name."]}, "values": {"band_gap_in_mBJ_in_eV": 3.49, "excess_of_the_least_direct_gap_over_the_band_gap_in_mBJ_in_eV": 0}, "structure": {"cell": {"a": 13.311, "b": 7.748, "c": 6.253}, "sites": [["Tm", "4a", 0, 0, 0], ["Tm", "4c", 0.2345, 0.25, 0.4962], ["Zn", "4c", 0.4084, 0.25, 0.912], ["S", "4c", 0.0707, 0.25, 0.7442], ["S", "4c", 0.4099, 0.25, 0.2761], ["S", "8d", 0.1681, 0.5121, 0.2436]], "relaxed_in": "r²SCAN", "starting_structure": "a measured one from the Crystallography Open Database"}, "notes_on_the_results": {"notes": ["Band gap in mBJ, by VASP, on the structure that r²SCAN gave: 3.49 eV, direct, at Γ.", "The potential's strength c, which follows from the cell's mean of |∇ρ|/ρ, is 1.28. Becke and Johnson's own potential has c = 1.", "Band gap in r²SCAN itself, by our DFT code in the ground state: 2.78 eV, direct, at Γ."]}, "run_times": {"this_calculation": ["VASP, mBJ ground state and band-edge search (28 atoms, 18 k-points): 16 min on 16 vCPUs (AMD EPYC)."]}}